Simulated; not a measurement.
{"formula": "Bi2Ge3O9", "space_group": "P6_3/m", "property": "point defect", "of": {"defect": "Sn on Bi's site"}, "method": {"name": "HSE06 supercell at one k-point, with the atoms held where r²SCAN left them after a search in PBEsol, and corrected for its size", "program": "VASP 6.6.1, with our DFT code for the band gap and the permittivities, and pydefect 0.10.1 for the correction", "known_error": "Twenty donors' levels were 0.13 eV from measured ones on average, but the eight deeper than 0.1 eV were 0.3 off and the worst 1.2."}, "notes": ["Charges from +1 to −1 were calculated, in a supercell of 84 atoms whose images lie 9.9 Å apart. There, at one mean-value k-point, away from Γ, VASP relaxed seven defect structures with PBEsol, and then, with r²SCAN, the best at each charge that the defect held. A relaxation stops, often at its first step in the second functional, once it is predicted to gain under 4 meV more in the first or 8 meV in the second, and that gain is counted. One that runs out of steps may have up to 50 meV left. The size correction (after Kumagai and Oba) uses a static permittivity of 8.5 to 11.9 by axis.", "Only the nearest neighbours are listed, so longer bonds may be left out.", "In such a compound of Bi, HSE06's gap may be too wide as well as too narrow, and the levels' depths err with it.", "The remaining notes are on the crystal's structure and ground state.", "With spin–orbit coupling a gap in r²SCAN is usually too narrow, so it needn't be nearer the real one than the gap without."], "structure": {"cell": {"a": 7.001, "c": 9.904}, "sites": [["Bi", "4f", "1/3", "2/3", 0.0265], ["Ge", "6h", 0.2915, 0.0745, 0.25], ["O", "6h", 0.0662, 0.7999, 0.25], ["O", "12i", 0.0787, 0.6507, 0.603]], "relaxed_in": "r²SCAN", "starting_structure": "a measured one from the Crystallography Open Database"}, "values": {"host_band_gap_eV": 4.53, "stable_charges": [1, 0, -1], "transition_levels": [{"charges": "+1/0", "above_valence_band_eV": 1.92, "below_conduction_band_eV": 2.61}, {"charges": "0/-1", "above_valence_band_eV": 2.21, "below_conduction_band_eV": 2.32}]}, "ground_state": {"method": "r²SCAN", "program": "our DFT code", "energy_above_hull_meV_per_atom": 21, "magnetic_order": "none"}, "notes_on_the_results": {"notes": ["VASP then ran HSE06 on three of the defect's structures and on the perfect cell, with the atoms held. Those are the states that were stable in r²SCAN or might become so, and the hybrid hasn't tested any other charge. The valence-band top is the perfect cell's highest level, moved by r²SCAN's step from its k-point to the true top, and the gap of 4.5 eV is HSE06's by our DFT code. These values leave out spin–orbit coupling, which narrows the ground state's gap by 0.15 eV.", "As the Fermi level rises through the gap, the defect's charge goes from +1 to 0, then −1. (+1/0) lies 1.92 eV above the valence-band top and 2.61 eV below the conduction-band bottom. (0/−1) lies 2.21 eV above the valence-band top and 2.32 eV below the conduction-band bottom.", "Counting from the valence-band top, the study from r²SCAN's energies, in the same gap, has (+1/0) at 1.89 eV; (0/−1) at 2.24 eV.", "At a charge of −1, it has 3 O at 2.18 Å, where Bi had 3 O at 2.15 Å. At a charge of 0, with one unpaired electron and 54% of the atoms' spin on one Sn, it has 3 O at 2.06 Å, where Bi had 3 O at 2.15 Å. At a charge of +1, it has 6 O at 2.02 to 2.28 Å, where Bi had 3 O at 2.15 Å.", "The remaining notes are on the crystal's structure and ground state.", "Without spin–orbit coupling, a wide gap in r²SCAN of an oxide of Bi is typically within about 10% of the measured edge of absorption."]}, "run_times": {"this_property": ["Our DFT code, r²SCAN single point, 2 runs (28 atoms): 14 s (48 k-points) and 19 s (108 k-points) on 4 vCPUs.", "Our DFT code, HSE06 single point (28 atoms, 18 k-points): 51 s on 16 vCPUs (AMD EPYC).", "Our DFT code, r²SCAN single point with band energies (28 atoms, 48 k-points, bands at 4 k-points): 9 s on 4 vCPUs (Intel Xeon 6975P-C).", "Our DFT code, r²SCAN DFPT Γ-point phonons, permittivity and Born charges with their ground state (28 atoms, 48 k-points, 48-point k-mesh for the density and further k-points of its own for the field's response): 2.8 min on 4 vCPUs (AMD EPYC 9R05).", "pydefect, finite-size charge corrections, 8 runs: 2 to 3 s each on 4 vCPUs, summing to 21 s.", "Its runs, timed or not, include those on the perfect crystal, and the semilocal search for the defect's structures."]}}